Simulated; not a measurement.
{"formula": "CaRhPd2B", "space_group": "P4/mmm", "property": "optical response and colour of a metal", "method": {"name": "r²SCAN", "program": "dft", "known_error": "In our tests on 21 metals, its reflectance near 633 nm missed the measured one by 4 percentage points in the median, but by 19 to 28 in copper, TiN and AuAl₂, and in an earlier test by 38 in VN."}, "notes": ["The spectrum is that of independent particles, without local fields or spin–orbit coupling. The free electrons' damping isn't calculated, but taken as 0.1 eV. The transitions between bands are smeared by 0.1 eV, and their lifetimes, which would smooth peaks and dips, are left out.", "A reflectance is a flat surface's at normal incidence, and the colour is that of its mirror reflection in daylight. They and ε are means over polarisations. The film is free-standing and has that mean ε, and the sunlight is AM1.5G. The sphere is far smaller than the wavelength, and a value for a range is a mean over photon energy.", "The lowest plasmon is taken as the first energy at which ε₁ rises through zero with an ε₂ under 2, or under 5 if that zero is sharp. The strongest peak of energy loss can lie far higher. Over 8 eV ε₁ often grazes zero, so the plasmon can be many eV wide, and another zero could have counted. Its energy hasn't been tested against measurement."], "structure": {"cell": {"a": 4.262, "c": 4.148}, "sites": [["Ca", "1a", 0, 0, 0], ["Rh", "1c", 0.5, 0.5, 0], ["Pd", "2e", 0, 0.5, 0.5], ["B", "1d", 0.5, 0.5, 0.5]], "relaxed_in": "r²SCAN", "starting_structure": "a calculated one from the Alexandria database"}, "values": {"unscreened_plasma_energy_of_free_electrons_eV": 2.7, "least_unscreened_plasma_energy_over_polarisations_eV": 2.52, "polarisation_of_plasmon_and_onset": "along c", "lowest_plasmon_eV": 13.27, "interband_onset_eV": 0.42, "reflectance_percent": {"450 nm": 59, "550 nm": 61, "633 nm": 60, "650 nm": 60}, "permittivity_at_633_nm": {"ε1": -0.68, "ε2": 30}, "interband_ε2": {"0.5 eV": 12, "0.75 eV": 18, "1 eV": 27, "1.25 eV": 35, "1.5 eV": 33, "2 eV": 29, "3 eV": 9.6, "5 eV": 4.3}, "plasmonic_quality_−ε1/ε2_at_633_nm": 0.02, "colour_CIELAB": {"L*": 82, "a*": -2, "b*": 1, "C*": 3}, "sunlight_absorbed_by_an_opaque_piece_percent": 43, "daylight_through_a_10_nm_film_percent": 17, "width_of_hyperbolic_range_eV": 0.0, "absorption_of_a_small_sphere_in_water_um2_per_um3": {"400 to 700 nm": 17, "700 to 1350 nm": 3.5}, "mean_interband_ε2_from_800_to_2500_nm": 26}, "ground_state": {"method": "r²SCAN", "program": "dft", "energy_above_hull_meV_per_atom": 78, "magnetic_order": "none"}, "notes_on_the_results": {"notes": ["The free electrons' plasma energy is 2.70 eV (2.5 across c and 3.0 along c). The plasmon is given for light polarised along c, where the crystal conducts best. That polarisation's ε₁ first rises through zero at 0.48 eV, but with an ε₂ of 9.9 that is too damped to count as a plasmon. The lowest zero that is sharp, or has little loss, is the plasmon at 13.27 eV.", "Up to 8 eV, the mean ε₂ of the transitions between bands has a local peak of 35 at 1.3 eV. For light polarised along c, the ε₂ of the transitions between bands first reaches 1 at 0.42 eV. A clear window, in which it stays under 1 just above the plasmon, is looked for only where the plasmon lies under 5 eV.", "At 633 nm, by axis, ε is 0.39 + 26i across c and −2.8 + 38i along c. Depending on the polarisation, it reflects 58% across c and 65% along c, a contrast of 7 points.", "Between 0.5 and 5 eV, a small sphere of it in water absorbs with its most prominent peak at 4.80 eV, where its cross-section for each volume is 72 μm² per μm³ and ε is −0.95 + 4.1i for the polarisation that absorbs most. The sphere's plasmon needs ε₁ near −3.5 and a small ε₂.", "From 4.31 eV to 5.19 eV, ε₁ is negative for one polarisation and positive for another, and that is the widest of several such stretches. But to count as hyperbolic it has to be larger in size than ε₂ in both, and no such range is 0.05 eV wide. Within that stretch it comes nearest at 4.94 eV, where ε is 0.74 + 4.6i across c and −0.63 + 4.0i along c."]}, "run_times": {"this_property": ["r²SCAN single point with independent-particle optics (5 atoms, 768 k-points, 384-point k-mesh for the optics, 79 bands, k·p interpolation between the k-points): 33 s on 4 vCPUs (AMD EPYC)."]}}